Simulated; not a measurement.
{"formula": "ZnB12O14(OH)10", "space_group": "P2_1/c", "property": "the gap and the moments in a hybrid functional", "method": {"name": "a hybrid functional, starting from the crystal as relaxed in r²SCAN+rVV10", "program": "dft", "settings": {"hybrid": "B3LYP"}, "run_in": "B3LYP", "as_run": ["The DFT code calculated the crystal as relaxed in r²SCAN+rVV10, with no atom moved, in B3LYP, which has 20% exact exchange at every range, with parameters fitted to molecules."], "in_general": "Bands and any moments are made self-consistent in the hybrid from the ground state's magnetic order, with atoms held and without spin–orbit coupling. The less a crystal screens, the more exact exchange it needs. In our tests against 125 nonmagnetic solids' measured gaps, HSE06 was mostly nearer where PBE0 gave under 5 eV, which averaged 0.5 too wide. PBE0 was nearer above. Beyond 6.5 eV both fell short. The DFT code gives the levels and the moments, and our own scripts find the band edges among them."}, "notes": ["The DFT code calculated the crystal as relaxed in r²SCAN+rVV10, with no atom moved, in B3LYP, which has 20% exact exchange at every range, with parameters fitted to molecules."], "structure": {"cell": {"a": 11.416, "b": 8.519, "c": 8.615, "beta": 102.65}, "sites": [["Zn", "2a", 0, 0, 0], ["H", "4e", 0.1827, 0.117, 0.3492], ["H", "4e", 0.2093, 0.6421, 0.5066], ["H", "4e", 0.2659, 0.5925, 0.0693], ["H", "4e", 0.3235, 0.2252, 0.7043], ["H", "4e", 0.41, 0.0988, 0.9317], ["B", "4e", 0.0201, 0.247, 0.7511], ["B", "4e", 0.0861, 0.5184, 0.2037], ["B", "4e", 0.1471, 0.2039, 0.557], ["B", "4e", 0.2825, 0.0396, 0.14], ["B", "4e", 0.3512, 0.6011, 0.897], ["B", "4e", 0.4745, 0.5987, 0.7077], ["O", "4e", 0.0106, 0.0775, 0.7678], ["O", "4e", 0.0495, 0.2133, 0.1], ["O", "4e", 0.0842, 0.6762, 0.222], ["O", "4e", 0.1309, 0.202, 0.3812], ["O", "4e", 0.1606, 0.455, 0.116], ["O", "4e", 0.1864, 0.5353, 0.5252], ["O", "4e", 0.2653, 0.2142, 0.1194], ["O", "4e", 0.2751, 0.0033, 0.3042], ["O", "4e", 0.3293, 0.6539, 0.0373], ["O", "4e", 0.3985, 0.0006, 0.1103], ["O", "4e", 0.4196, 0.1422, 0.8295], ["O", "4e", 0.4514, 0.8464, 0.3483]], "relaxed_in": "r²SCAN+rVV10", "starting_structure": "a measured one from the Crystallography Open Database"}, "values": {"band_gap_by_B3LYP_in_eV": 8.18}, "notes_on_the_results": {"notes": ["Band gap (B3LYP): 8.18 eV, direct, at Γ. The valence bands are as high at the zone-boundary point k = (0.5, 0, 0), to within 0.01 eV. r²SCAN+rVV10's own gap is 6.39 eV, and direct. Here k is in the reciprocal axes of the conventional cell."]}, "run_times": {"this_calculation": ["B3LYP single point with band energies (94 atoms, 8 k-points, bands at 4 k-points): 46 s on 32 vCPUs (AMD EPYC)."]}}